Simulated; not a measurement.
{"formula": "Ga2AsP", "space_group": "I-42d", "property": "point defect", "of": {"defect": "P on As's site"}, "method": {"name": "HSE06 supercell at one k-point, with the atoms held where r²SCAN left them after a search in PBEsol, and corrected for its size", "program": "VASP 6.6.1, with our DFT code for the band gap and the permittivities, and pydefect 0.10.1 for the correction"}, "notes": ["Charges from +2 to −2 were calculated, in a supercell of 48 atoms whose images lie 10.4 Å apart. There, at one mean-value k-point, away from Γ, VASP relaxed 17 defect structures with PBEsol, and then, with r²SCAN, the best at each charge that the defect held. A relaxation stops, often at its first step in the second functional, once it is predicted to gain under 4 meV more in the first or 8 meV in the second, and that gain is counted. One that runs out of steps may have up to 50 meV left. The size correction (after Kumagai and Oba) uses a static permittivity of 12.3 to 12.4 by axis.", "VASP then ran HSE06 on one of the defect's structures and on the perfect cell, with the atoms held. Those are the states that were stable in r²SCAN or might become so, and the hybrid hasn't tested any other charge. The valence-band top is the perfect cell's highest level, moved by r²SCAN's step from its k-point to the true top, and the gap of 2.1 eV is HSE06's by our DFT code.", "An electron that might trap itself beside it wasn't sought. Only the nearest neighbours are listed, so longer bonds may be left out.", "The remaining notes are on the crystal's structure and ground state.", "The gap in r²SCAN is typically 20 to 30% too narrow, by our tests."], "values": {"host_band_gap_eV": 2.05, "stable_charges": [0], "transition_levels": []}, "structure": {"cell": {"a": 5.558, "c": 11.104}, "sites": [["Ga", "8d", 0.2621, 0.25, 0.125], ["As", "4a", 0, 0, 0], ["P", "4b", 0, 0, 0.5]], "relaxed_in": "r²SCAN", "starting_structure": "a calculated one from the Alexandria database"}, "ground_state": {"method": "r²SCAN", "program": "our DFT code", "energy_above_hull_meV_per_atom": 3, "magnetic_order": "none"}, "notes_on_the_results": {"notes": ["The defect is neutral at every Fermi level, with no level found in the gap. No positive state was found to be stable in the gap. No negative state was found to be stable in the gap.", "Counting from the valence-band top, the study from r²SCAN's energies, in the same gap, has no level in the gap.", "At a charge of 0, it has 4 Ga at 2.39 Å, where As had 4 Ga at 2.45 Å.", "The remaining notes are on the crystal's structure and ground state.", "An estimate puts this formula's other structure higher. It rests on a stored DFT result in our DFT code's r²SCAN+rVV10, shifted by a fit to the scale of our DFT code's r²SCAN. Only the shift depends on a structure that a learned potential relaxed."], "on_the_method": {"known_error": "This sort of defect wasn't checked systematically, but donors' levels deeper than 0.1 eV were 0.3 eV from measured ones on average, and anion vacancies' 0.5 eV."}}, "run_times": {"this_property": ["Our DFT code, r²SCAN single point (8 atoms, 75 k-points): 8 s on 4 vCPUs (Intel Xeon).", "Our DFT code, HSE06 single point with band energies (8 atoms, 75 k-points, bands at 3 k-points): 26 s on 16 vCPUs (AMD EPYC).", "Our DFT code, r²SCAN single point with band energies (8 atoms, 147 k-points, bands at 4 k-points): 10 s on 4 vCPUs (Intel Xeon).", "Our DFT code, r²SCAN DFPT Γ-point phonons, permittivity and Born charges with their ground state (8 atoms, 5×5×5 k-mesh, 8×8×8 k-mesh for the density and further k-points of its own for the field's response): 42 s on 16 vCPUs (AMD EPYC).", "pydefect, finite-size charge corrections, 14 runs: 2 to 5 s each on 4 vCPUs, summing to 43 s.", "Its runs, timed or not, include those on the perfect crystal, and the semilocal search for the defect's structures."]}}